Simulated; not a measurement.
{"formula": "Ge4Sb2Te7", "space_group": "R-3m", "property": "orbital make-up of the electronic states", "method": {"name": "r²SCAN+rVV10, with Löwdin's projections of the states", "program": "our DFT code", "known_error": "In our tests on 61 crystals, our DFT code and VASP agreed within 0.05 eV on a centre and 1 point on a share nine times in ten, but another choice of orbitals often changes a share by 10 to 60% of itself, and typically moves a centre by 0.1 eV, or by 0.3 for an early metal's d and 0.7 for a metal's p."}, "notes": ["Our DFT code projects the states on free atoms' orbitals, made orthogonal by Löwdin's method, and our own script averages over energy, so counts and shares are approximate.", "A shell's centre is the mean energy of the middle 80% of its filled states, over all its element's atoms, and its marks are the means around their 10% and 90% points. Its count includes its share of the bonds, so a formally empty shell has one too.", "Energies are from the valence-band top, and states are counted down to −17 eV. A shell may have gaps between its marks, so its centre is a mean and needn't be a level. Weight in a distant band can pull a mark far out, and the centre too.", "The shares of the highest filled and the lowest empty state are means over any states that are degenerate with them. Those within 0.3 eV can differ, since a flatter band nearby can outweigh that state.", "The rest of the states lies in shells that aren't named, such as most elements' outer s, or in no orbital, as between the atoms.", "These states are calculated without spin–orbit coupling, which would split Sb 5p and Te 5p, and could mix or swap the make-up of the band edges.", "The remaining notes are on the crystal's structure and ground state.", "The ground state's two gaps alone don't show whether spin–orbit coupling has inverted the bands.", "Without spin–orbit coupling, a narrow gap in r²SCAN+rVV10 of a compound of Sb, Te, Hg or Tl can be too wide as well as too narrow.", "With spin–orbit coupling a gap in r²SCAN+rVV10 is usually too narrow, unless the bands are inverted, so it needn't be nearer the real one than the gap without."], "structure": {"cell": {"a": 4.23, "c": 72.338}, "sites": [["Ge", "6c", 0, 0, 0.0708], ["Ge", "6c", 0, 0, 0.3098], ["Sb", "6c", 0, 0, 0.4553], ["Te", "3a", 0, 0, 0], ["Te", "6c", 0, 0, 0.1456], ["Te", "6c", 0, 0, 0.2394], ["Te", "6c", 0, 0, 0.3804]], "relaxed_in": "r²SCAN+rVV10", "starting_structure": "a calculated one, made by putting other elements into a structure from the Materials Project or the Crystallography Open Database and relaxing it with the learned potential PET-OMat"}, "values": {"filled_shells": {"Ge 4s": {"electrons_per_atom": 1.9, "centre_eV": -7.61, "lower_mark_eV": -11.2, "upper_mark_eV": -1.5}, "Ge 4p": {"electrons_per_atom": 2.2, "centre_eV": null, "lower_mark_eV": null, "upper_mark_eV": -1.6}, "Sb 5s": {"electrons_per_atom": 1.9, "centre_eV": -9.3, "lower_mark_eV": -12.8, "upper_mark_eV": -2.4}, "Sb 5p": {"electrons_per_atom": 2.8, "centre_eV": -4.28, "lower_mark_eV": null, "upper_mark_eV": -2.2}, "Te 5s": {"electrons_per_atom": 1.8, "centre_eV": -11.52, "lower_mark_eV": -13.0, "upper_mark_eV": -6.9}, "Te 5p": {"electrons_per_atom": 4.2, "centre_eV": -3.09, "lower_mark_eV": -6.9, "upper_mark_eV": -1.0}}, "shares_within_0.3_eV_of_the_valence_band_top_percent": {"Te 5p": 69, "Ge 4s": 13, "Sb 5s": 8, "Ge 4p": 4, "Sb 5p": 2, "Te 5s": 2, "the rest": 3}, "shares_within_0.3_eV_of_the_conduction_band_bottom_percent": {"Ge 4p": 51, "Sb 5p": 25, "Te 5p": 15, "Te 5s": 4, "Sb 5s": 1, "the rest": 4}, "shares_of_the_highest_filled_state_percent": {"Te 5p": 69, "Ge 4s": 13, "Sb 5s": 13, "the rest": 4}, "shares_of_the_lowest_empty_state_percent": {"Ge 4p": 65, "Sb 5p": 20, "Te 5p": 12, "the rest": 3}}, "ground_state": {"method": "r²SCAN+rVV10", "program": "our DFT code", "energy_above_hull_meV_per_atom": 27, "magnetic_order": "none"}, "notes_on_the_results": {"notes": ["Part of Ge 4p lies far down, among the s bands, which pull its lower mark down to −10.8 eV, and can pull its centre too, which comes out at −4.08 eV, so neither is given as a value.", "Part of Sb 5p lies far down, among the s bands, which pull its lower mark down to −9.8 eV, so that isn't given as a value."]}, "run_times": {"this_property": ["Our DFT code, r²SCAN+rVV10 single point with density of states (13 atoms, 8×8×8 k-mesh, 15×15×15 k-mesh for the density of states): 83 s on 16 vCPUs (AMD EPYC)."]}}